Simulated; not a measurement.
{"material": "amorphous Nb₂Si₂O₉ on InGaSb₂", "family": "amorphous insulators on silicon, germanium and other cubic channels", "design": {"channel": "InGaSb2", "host": "Si", "guest": "Nb", "share": 0.5, "nitrogen": 0}, "what": "one cell of amorphous Nb₂Si₂O₉", "formula": "Nb16O72Si16", "method": "Quenched from the melt with the learned potential PET-MAD, which also gave the vibrations, and relaxed with its cell in r²SCAN (our DFT code). The gap with vibrations is from one snapshot, so its difference from the gap at rest is noisy. A gap is at Γ. It passes over one filled level for every 20 anions, and up to as many empty ones that are spread over fewer than ten atoms. The number of empty levels that are passed over is 0 in r²SCAN, 0 in HSE06, and in dielectric-dependent PBE0 0 at rest and 2 in the snapshot. So those four gaps may not all end on the same level. With no empty level passed over in each, and the same filled ones, the gaps would be 3.66, 4.75, 6.45 and 5.96 eV. Our DFT code is version 0.2.0, and VASP is version 6.6.1, in our patched build r10. PET-MAD gives forces in two ways, as the gradient of its energy and by a quicker direct prediction, which needn't agree with it. This cell was quenched with the gradient, and the glasses in the method's own check against measurements with the direct forces. The optical permittivity is from r²SCAN in VASP.", "check_against_measurements": {"summary": "This method failed its check, against internal photoemission from one group on 12 channels and photoemission from seven groups on silicon. Between channels, a change in the insulator's conduction edge over the channel's valence edge was 0.68 eV off (root mean square), where 0.5 was allowed and predicting no change gives 0.70. A change of insulator was 0.69 eV off for electrons, against 0.64, and 0.87 for holes, against 0.92. Without silica, both were about twice as far off as predicting no change. Against internal photoemission, the conduction edges of insulators other than silica lay 0.5 eV too low on silicon, on average, and 0.5 eV too high on germanium. Barriers for holes were 0.7 eV too high on average, and Al₂O₃'s and HfO₂'s on silicon 0.9 to 2.3 eV too high. Nine of the alloy channels weren't compared, SiGe among them. The channel's gap, which the barrier for electrons subtracts, is unchecked, as are the density, the permittivity and the bonds.", "properties": {}}, "caveats": ["By our own rule, a cell is partly crystallised if its cations' strongest Bragg peak is over half a perfect crystal's. Glassy ones have 0.15 to 0.4 of it, and some lie between.", "The hybrid's gaps of these glasses can miss those of real films by about 2 eV either way. Silica's is 9.9 eV against a measured 8.9 (Afanas'ev and Stesmans, 2000)."], "quench_ps": 13.8, "partly_crystallised": false, "density_g_cm3": 2.892, "optical_permittivity_zz": 2.877, "gap_ev": {"r2scan": 3.663, "hse06": 4.754, "dielectric_dependent_pbe0": 6.454, "dielectric_dependent_pbe0_with_vibrations": 6.345}, "cations": {"Nb": {"anions_around": 4.938, "median_bond_angstrom": 1.92}, "Si": {"anions_around": 4.0, "median_bond_angstrom": 1.623}}, "largest_force_left_ev_angstrom": 0.016, "structure_from_learned_potential": {"lattice_angstrom": [[12.131, 0.0, 0.0], [0.0, 12.131, 0.0], [0.0, 0.0, 12.131]], "sites_fractional": [["Nb", 0.4567, 0.9054, 0.1866], ["O", 0.3743, 0.4364, 0.2718], ["O", 0.8519, 0.4262, 0.9959], ["Nb", 0.704, 0.2966, 0.6786], ["O", 0.9181, 0.341, 0.1808], ["O", 0.7331, 0.3573, 0.3109], ["O", 0.6207, 0.9069, 0.1231], ["O", 0.1284, 0.3377, 0.5781], ["O", 0.6529, 0.9529, 0.5551], ["O", 0.5167, 0.7718, 0.4785], ["O", 0.7397, 0.7531, 0.4273], ["O", 0.0261, 0.2832, 0.0031], ["O", 0.536, 0.7312, 0.8441], ["O", 0.4633, 0.7953, 0.0556], ["Si", 0.0022, 0.3382, 0.5386], ["Nb", 0.8004, 0.523, 0.5924], ["O", 0.6415, 0.5445, 0.8976], ["O", 0.2517, 0.5012, 0.6623], ["Nb", 0.2714, 0.5563, 0.0352], ["Si", 0.8597, 0.7702, 0.9297], ["O", 0.594, 0.3122, 0.7779], ["Nb", 0.4237, 0.3122, 0.7987], ["Si", 0.617, 0.3439, 0.241], ["O", 0.2687, 0.7387, 0.6585], ["O", 0.1752, 0.1618, 0.86], ["O", 0.4157, 0.518, 0.0731], ["O", 0.3134, 0.3845, 0.4798], ["Si", 0.4559, 0.5139, 0.2052], ["O", 0.015, 0.1085, 0.729], ["O", 0.1041, 0.732, 0.822], ["O", 0.1858, 0.4361, 0.0374], ["O", 0.4596, 0.4695, 0.7817], ["Si", 0.5686, 0.0827, 0.8606], ["Nb", 0.3441, 0.0509, 0.5645], ["O", 0.3275, 0.3304, 0.9123], ["O", 0.2211, 0.076, 0.6615], ["O", 0.9113, 0.5568, 0.2619], ["O", 0.8408, 0.9268, 0.1373], ["Si", 0.9072, 0.3151, 0.0492], ["Nb", 0.538, 0.6003, 0.7508], ["O", 0.4621, 0.0461, 0.6428], ["Nb", 0.5742, 0.8285, 0.9591], ["Si", 0.6954, 0.0506, 0.6361], ["Si", 0.7235, 0.9684, 0.1866], ["O", 0.9299, 0.4329, 0.599], ["O", 0.2645, 0.6038, 0.8888], ["Nb", 0.7842, 0.5126, 0.8854], ["O", 0.328, 0.8268, 0.2394], ["O", 0.1228, 0.9476, 0.8079], ["Si", 0.8812, 0.8015, 0.1609], ["Si", 0.1378, 0.0742, 0.7661], ["Nb", 0.8643, 0.6885, 0.348], ["Si", 0.3235, 0.6973, 0.2643], ["O", 0.1116, 0.3917, 0.8162], ["O", 0.4113, 0.0307, 0.1434], ["O", 0.2673, 0.2385, 0.2714], ["O", 0.328, 0.3009, 0.6778], ["O", 0.8163, 0.5415, 0.4392], ["O", 0.6553, 0.0499, 0.7635], ["O", 0.3675, 0.1604, 0.4608], ["O", 0.7795, 0.7306, 0.2152], ["O", 0.4646, 0.1618, 0.8324], ["O", 0.727, 0.9462, 0.3188], ["O", 0.6984, 0.3973, 0.5645], ["O", 0.0075, 0.83, 0.6556], ["O", 0.8238, 0.2154, 0.025], ["O", 0.5258, 0.9621, 0.9035], ["Si", 0.7008, 0.185, 0.0666], ["O", 0.5241, 0.2767, 0.3064], ["O", 0.7322, 0.8066, 0.9485], ["O", 0.9261, 0.8559, 0.8537], ["O", 0.8584, 0.6471, 0.8748], ["O", 0.3328, 0.8965, 0.5143], ["O", 0.4452, 0.641, 0.2474], ["O", 0.9651, 0.7842, 0.2639], ["O", 0.8317, 0.2263, 0.7379], ["O", 0.7915, 0.439, 0.7536], ["O", 0.9683, 0.7204, 0.4647], ["O", 0.5811, 0.4713, 0.2148], ["O", 0.6442, 0.293, 0.1197], ["O", 0.925, 0.7533, 0.0452], ["O", 0.5217, 0.922, 0.3307], ["Nb", 0.1583, 0.3094, 0.9209], ["Si", 0.0416, 0.8441, 0.7858], ["O", 0.244, 0.6407, 0.1686], ["O", 0.9833, 0.3651, 0.4073], ["O", 0.6631, 0.5877, 0.6666], ["O", 0.7111, 0.0981, 0.1662], ["Nb", 0.6373, 0.8707, 0.4252], ["O", 0.6638, 0.1734, 0.5908], ["Nb", 0.1963, 0.6326, 0.7338], ["Nb", 0.3735, 0.7488, 0.5246], ["Si", 0.2531, 0.3843, 0.5964], ["Nb", 0.3666, 0.293, 0.3544], ["O", 0.8648, 0.658, 0.6384], ["O", 0.3023, 0.685, 0.4001], ["O", 0.9473, 0.2176, 0.5565], ["O", 0.8299, 0.0428, 0.6305], ["Nb", 0.8766, 0.4164, 0.3082], ["O", 0.4489, 0.6511, 0.6392], ["O", 0.0751, 0.6247, 0.6334], ["Si", 0.9091, 0.1457, 0.6632], ["Si", 0.9809, 0.7127, 0.5967], ["O", 0.6351, 0.1375, 0.962]]}, "structure_after_r2scan": {"lattice_angstrom": [[12.138, 0.007, -0.214], [0.007, 12.265, -0.188], [-0.214, -0.188, 11.915]], "sites_fractional": [["Nb", 0.4525, 0.9009, 0.1796], ["O", 0.3793, 0.4413, 0.2833], ["O", 0.8527, 0.4214, 0.9941], ["Nb", 0.7047, 0.2996, 0.6776], ["O", 0.9241, 0.3425, 0.1812], ["O", 0.7386, 0.3498, 0.3118], ["O", 0.6188, 0.9143, 0.1205], ["O", 0.127, 0.3355, 0.5814], ["O", 0.6565, 0.9506, 0.559], ["O", 0.5143, 0.7746, 0.4855], ["O", 0.7326, 0.7464, 0.4187], ["O", 0.0221, 0.2751, 0.9969], ["O", 0.5389, 0.7322, 0.838], ["O", 0.4668, 0.7941, 0.0462], ["Si", 1.0, 0.3396, 0.5417], ["Nb", 0.7969, 0.522, 0.5897], ["O", 0.6457, 0.5489, 0.8999], ["O", 0.2508, 0.5009, 0.6652], ["Nb", 0.2728, 0.5425, 0.0356], ["Si", 0.8623, 0.7761, 0.9269], ["O", 0.5956, 0.3148, 0.7764], ["Nb", 0.4255, 0.3166, 0.8035], ["Si", 0.6169, 0.343, 0.2466], ["O", 0.2725, 0.7397, 0.661], ["O", 0.1875, 0.1541, 0.8684], ["O", 0.4182, 0.5082, 0.0786], ["O", 0.3087, 0.3816, 0.4809], ["Si", 0.4592, 0.5133, 0.2138], ["O", 0.0212, 0.1191, 0.7309], ["O", 0.1096, 0.7369, 0.8222], ["O", 0.1814, 0.4283, 0.0437], ["O", 0.4608, 0.4711, 0.7842], ["Si", 0.5668, 0.0829, 0.8582], ["Nb", 0.3408, 0.0529, 0.5601], ["O", 0.3301, 0.3374, 0.9167], ["O", 0.2216, 0.0739, 0.6606], ["O", 0.9016, 0.556, 0.252], ["O", 0.8377, 0.936, 0.1457], ["Si", 0.9073, 0.3115, 0.0477], ["Nb", 0.5386, 0.5983, 0.7483], ["O", 0.4616, 0.0495, 0.6391], ["Nb", 0.5769, 0.8346, 0.9541], ["Si", 0.6994, 0.0533, 0.6372], ["Si", 0.7202, 0.9751, 0.1933], ["O", 0.9285, 0.4352, 0.6015], ["O", 0.2607, 0.5957, 0.8907], ["Nb", 0.7876, 0.5162, 0.8888], ["O", 0.3264, 0.8218, 0.2308], ["O", 0.121, 0.95, 0.805], ["Si", 0.8796, 0.8121, 0.1625], ["Si", 0.1417, 0.074, 0.7668], ["Nb", 0.8584, 0.6862, 0.339], ["Si", 0.3257, 0.6958, 0.2619], ["O", 0.1131, 0.3737, 0.8143], ["O", 0.4034, 0.0239, 0.1394], ["O", 0.2738, 0.2452, 0.2568], ["O", 0.3279, 0.301, 0.6794], ["O", 0.8129, 0.5378, 0.4339], ["O", 0.6577, 0.0545, 0.7647], ["O", 0.3606, 0.159, 0.4551], ["O", 0.7786, 0.7345, 0.2014], ["O", 0.4663, 0.1668, 0.8324], ["O", 0.7224, 0.9464, 0.3255], ["O", 0.6976, 0.394, 0.5593], ["O", 0.0081, 0.8258, 0.6498], ["O", 0.8192, 0.2142, 0.0317], ["O", 0.5229, 0.9617, 0.8917], ["Si", 0.6982, 0.1848, 0.0739], ["O", 0.526, 0.2788, 0.3127], ["O", 0.735, 0.8144, 0.9425], ["O", 0.9272, 0.8554, 0.8472], ["O", 0.8621, 0.6493, 0.88], ["O", 0.3295, 0.8969, 0.5135], ["O", 0.449, 0.6423, 0.2508], ["O", 0.9586, 0.7903, 0.2718], ["O", 0.8343, 0.2328, 0.7415], ["O", 0.7919, 0.4425, 0.753], ["O", 0.9658, 0.709, 0.4597], ["O", 0.5846, 0.4708, 0.2269], ["O", 0.6361, 0.2925, 0.1207], ["O", 0.9305, 0.7716, 0.0459], ["O", 0.5185, 0.9144, 0.329], ["Nb", 0.1596, 0.3011, 0.9259], ["Si", 0.0432, 0.8447, 0.7828], ["O", 0.2458, 0.6319, 0.1665], ["O", 0.9854, 0.3678, 0.4085], ["O", 0.6627, 0.5864, 0.6636], ["O", 0.7091, 0.1044, 0.1784], ["Nb", 0.6347, 0.8663, 0.4265], ["O", 0.6657, 0.1723, 0.5893], ["Nb", 0.1996, 0.6353, 0.7346], ["Nb", 0.3713, 0.7515, 0.5263], ["Si", 0.2513, 0.3832, 0.5988], ["Nb", 0.3681, 0.2948, 0.3542], ["O", 0.865, 0.6564, 0.6374], ["O", 0.3001, 0.6867, 0.3969], ["O", 0.9425, 0.2218, 0.5567], ["O", 0.8339, 0.0472, 0.6341], ["Nb", 0.8767, 0.4182, 0.3087], ["O", 0.4473, 0.6446, 0.634], ["O", 0.0763, 0.6218, 0.6315], ["Si", 0.9113, 0.1525, 0.6657], ["Si", 0.98, 0.7064, 0.5938], ["O", 0.6325, 0.1295, 0.9688]]}, "run_times": ["r²SCAN and HSE06 on the channel's crystal in our DFT code (8 atoms): 296 s on 16 vCPUs (Intel Xeon).", "melt and quench of the insulator on the channel with PET-MAD, 10 runs (269 atoms): 855 to 1,498 s each on 16 vCPUs (AMD EPYC, Intel Xeon).", "r²SCAN relaxation of the stack in our DFT code, 10 runs (269 atoms): 431 to 799 s each on 16 vCPUs (AMD EPYC, Intel Xeon).", "melt, quench and vibrations of the glass with PET-MAD, on its energy's gradient, 6 runs (104 atoms): 1,958 to 2,135 s each on 4 vCPUs (Intel Xeon).", "r²SCAN relaxation of the glass in our DFT code, 6 runs (104 atoms): 126 to 1,464 s each on 16 vCPUs (AMD EPYC, Intel Xeon).", "levels of the glass in our DFT code, once with HSE06 and twice with dielectric-dependent PBE0, 6 runs (104 atoms): 241 to 674 s each on 16 vCPUs (AMD EPYC, Intel Xeon)."]}